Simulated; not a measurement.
{"formula": "Yb2Cu2In", "space_group": "P4/mbm", "property": "plasma frequency and Fermi velocity", "method": {"name": "r²SCAN", "program": "The DFT code and BoltzTraP2 26.3.1", "known_error": "In our tests on 28 metals, its plasma frequencies missed the measured ones by 13% in the median and were mostly too high, most of all in the magnets Fe and FeSn, at 1.7 and 2.6 times the measured."}, "notes": ["BoltzTraP2 interpolated the bands from 4277 irreducible k-points. The sums over the Fermi surface are at 300 K, without spin–orbit coupling. The plasma frequency is Drude's, unscreened. All electrons are taken to have one mean free path λ, which isn't calculated. Correlations that make electrons heavier are left out.", "The remaining notes are on the crystal's structure and ground state.", "A real form can lie above another if it is made at high pressure or temperature. DFT can also misrank two forms, as r²SCAN puts rutile above anatase, and hcp Co above bcc.", "r²SCAN binds trivalent Yb too weakly, by about 0.6 eV for each Yb atom beyond its usual error, and divalent YbCl₂ by 0.4, in our tests against measurement. It also puts Yb's filled 4f levels too high, which narrows the gap of a compound of divalent Yb or closes it."], "caution": "The crystal's structure or ground state is in some doubt; see the notes after the results.", "structure": {"cell": {"a": 7.412, "c": 3.814}, "sites": [["Yb", "4g", 0.1795, 0.6795, 0], ["Cu", "4h", 0.384, 0.884, 0.5], ["In", "2b", 0, 0, 0.5]], "relaxed_in": "r²SCAN", "starting_structure": "a calculated one from the Materials Project"}, "values": {"plasma_frequency_eV": 3.57, "rms_fermi_velocity_1e5_m_per_s": 3.47, "resistivity_times_mean_free_path_1e-16_ohm_m2": 14.8, "lowest_plasma_frequency_eV": 3.49, "highest_plasma_frequency_eV": 3.73, "resistivity_times_mean_free_path_along_best_axis_1e-16_ohm_m2": 13.9, "resistivity_times_mean_free_path_along_worst_axis_1e-16_ohm_m2": 15.3}, "ground_state": {"method": "r²SCAN", "program": "dft", "energy_above_hull_meV_per_atom": 19, "magnetic_order": "none"}, "notes_on_the_results": {"notes": ["The plasma frequency is 3.49 eV in the ab plane and 3.73 along c, with a root mean square of 3.57. On their own k-mesh, these sums have 0.85 states per eV and atom at the Fermi level.", "The resistivity times λ is 15.3 × 10⁻¹⁶ Ω m² in the ab plane and 13.9 along c, with a harmonic mean of 14.8.", "The remaining notes are on the crystal's structure and ground state.", "The crystal lies 19 meV per atom above another structure of this formula, one built by analogy in space group Cmmm.", "One compound that might be among its lowest competing phases, Yb₂₈In₁₁ (structure by analogy, space group Imm2, with 39 atoms in its primitive cell), went uncalculated, so the energy above the hull may be too low.", "Spin–orbit coupling takes the ground state's density of states at the Fermi level from 0.89 to 1.86 per eV per atom. So large a change may come from a sharp peak, and is then unreliable."]}, "run_times": {"this_property": ["r²SCAN single point with band energies (10 atoms, 216 k-points, bands at 48 k-points): 42 s on 4 vCPUs (AMD EPYC).", "r²SCAN single point with band energies, 18 runs (10 atoms, 216 k-points): from 17 s (bands at 110 k-points) to 63 s (bands at 611 k-points) on 16 vCPUs (AMD EPYC), summing to 14 min.", "BoltzTraP2, band interpolation and Boltzmann transport, 5 runs (10 atoms, 34 bands): from 16 s (48 irreducible k-points) to 81 s (1,650 irreducible k-points) on 4 vCPUs (Intel Xeon), summing to 3.4 min.", "BoltzTraP2, band interpolation and Boltzmann transport (10 atoms, 34 bands, 4,277 irreducible k-points): 2.0 min on 32 vCPUs (AMD EPYC).", "Together these used 5.0 vCPU-hours."]}}